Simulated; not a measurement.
{"formula": "MnPt8Zn2", "space_group": "C2/m", "property": "altermagnetism and spin splitting", "method": {"name": "r²SCAN", "program": "dft", "known_error": "Its classing of a given order agreed with a second analysis for all 137 antiferromagnets in our tests, so it is as sure as the calculated order and structure."}, "notes": ["The values leave out spin–orbit coupling.", "The remaining notes are on the crystal's structure and ground state.", "r²SCAN can give a metal moments that are too large, or that the real one lacks, and can choose the wrong order."], "values": {"is_altermagnet": false, "largest_spin_moment_within_a_sphere_μB": 4.06}, "structure": {"cell": {"a": 13.972, "b": 3.935, "c": 6.202, "beta": 106.46}, "sites": [["Mn", "2a", 0, 0, 0], ["Pt", "4i", 0.0971, 0, 0.4549], ["Pt", "4i", 0.1803, 0, 0.919], ["Pt", "4i", 0.3605, 0, 0.8076], ["Pt", "4i", 0.4537, 0, 0.2749], ["Zn", "4i", 0.2742, 0, 0.3561]], "relaxed_in": "r²SCAN", "starting_structure": "a calculated one from the Alexandria database"}, "ground_state": {"method": "r²SCAN", "program": "dft", "energy_above_hull_meV_per_atom": 52, "magnetic_order": "antiferromagnetic"}, "notes_on_the_results": {"notes": ["In the calculated order, spins are parallel out to 3.94 Å, and opposed in all of the Mn–Mn pairs at 6.20 Å and in all at 7.26 Å. The real crystal's pattern can be another.", "It isn't an altermagnet, since a translation takes one spin's atoms to the other's, which makes the two spins' bands the same at every k-point. None of the orders that were searched is one."]}}